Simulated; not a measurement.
{"formula": "CuNbO3", "space_group": "P2_1/c", "property": "refractive index and optical absorption", "method": {"name": "r²SCAN by independent particles, moved to HSE06's gap, without excitons, local fields, phonons or spin–orbit coupling", "program": "dft", "known_error": "In our tests on 54 crystals with direct gaps over 1.2 eV, it missed the refractive index measured below the gap by 3% on average, while Abbe numbers were about a quarter too high, and absorption near the edge was often only half the measured."}, "notes": ["The onsets share the error of HSE06's gap. In our tests on nine compounds of Cu with an early transition metal, HSE06 was usually too wide, by 0.3 eV on average, and in two such oxides of Ag it was within 0.25.", "The remaining notes are on the crystal's structure and ground state.", "A real form can lie above another if it is made at high pressure or temperature. DFT can also misrank two forms, as r²SCAN puts rutile above anatase, and hcp Co above bcc.", "r²SCAN binds monovalent Cu in oxides too weakly against divalent Cu and the metal, by about 0.1 eV for each Cu atom in our test against measurement. So it makes Cu₂O unstable against CuO and Cu, though the real one is stable.", "r²SCAN puts Cu's and Ag's filled d levels too high, so such a compound's gap is typically 0.8 to 1.5 eV too narrow, and can close."], "caution": "Some of these results are doubtful; see the notes after them.", "structure": {"cell": {"a": 5.65, "b": 5.115, "c": 7.685, "beta": 95.35}, "sites": [["Cu", "4e", 0.2403, 0.2303, 0.0025], ["Nb", "4e", 0.2584, 0.7321, 0.2815], ["O", "4e", 0.0527, 0.0646, 0.8079], ["O", "4e", 0.247, 0.6215, 0.0056], ["O", "4e", 0.437, 0.0549, 0.1917]], "relaxed_in": "r²SCAN", "starting_structure": "a measured one from the Crystallography Open Database"}, "values": {"refractive_index_at_long_wavelengths": 2.71, "electronic_permittivity": 7.36, "refractive_index_at_589_nm": 3.3, "refractive_index_at_589_nm_by_polarisation": {"nearly perpendicular to the ab plane": 3.11, "at 10° from a": 3.37, "along b": 3.4}, "birefringence_at_long_wavelengths": 0.157, "birefringence_at_589_nm": 0.287, "abbe_number": null, "onset_of_direct_absorption_at_1_per_μm_eV": 2.15, "onset_above_band_gap_eV": 0.33, "onset_of_direct_absorption_at_10_per_μm_eV": 2.31, "direct_absorption_at_589_nm_per_μm": 0.65, "efficiency_of_an_ideal_solar_cell_0.5_μm_thick_by_direct_absorption_percent": 17.3}, "ground_state": {"method": "r²SCAN", "program": "dft", "energy_above_hull_meV_per_atom": 73, "magnetic_order": "none"}, "notes_on_the_results": {"notes": ["Every transition is moved up by 1.02 eV, which makes the least direct gap 1.99 eV, as in HSE06. The band gap in HSE06 is 1.82 eV, and without phonons nothing is absorbed between the two.", "The transition across r²SCAN's least direct gap, at Γ, is weak: its Kane energy 2|p|²/m is 0.01 eV, as a mean over polarisations. No transition at that point up to 3.0 eV higher has a mean Kane energy of 1 eV.", "Some polarisation reaches 1 per μm at 2.07 eV, and at 2.21 eV all of them do, a spread of 0.14 eV.", "Up to 9 eV, the mean ε₂, smoothed, has peaks of 8.9 at 3.0 eV and 6.8 at 6.9 eV.", "Light of 589 nm lies above the direct gap, so the index there is the real part of a complex one, which we haven't tested and which can change fast with the wavelength. The mean index rises by 0.3685 from 656 to 486 nm, for an Abbe number of 6.3, which doesn't count, since the crystal absorbs at or near those wavelengths.", "Sunlight (AM1.5G) offers 19.1 mA/cm² above the band gap of 1.82 eV, of which a film 500 nm thick on a mirror, with no reflection at its front, absorbs 12.4. With only the radiative loss of a perfect absorber with that gap, a film's efficiency would be 17.3%. That is as uncertain as the absorption near the edge.", "The shift exceeds the gap that it corrects, so the strength of the absorption near the edge is uncertain.", "The remaining notes are on the crystal's structure and ground state.", "The crystal's relaxation began in space group Pc with 20 atoms in the primitive cell, and ended within 0.03 Å of the higher symmetry of space group P2_1/c.", "Another structure of this formula, a measured one (COD 1530352) in space group C2/m, lies 41 meV per atom below the crystal."]}, "run_times": {"this_property": ["HSE06 single point with band energies (20 atoms, 72 k-points, bands at 4 k-points): 3.4 min on 16 vCPUs (AMD EPYC).", "r²SCAN single point with independent-particle optics, 2 runs (20 atoms, 150 k-points): 15 s (1 k-point for the optics, 45 empty bands) and 6.2 min (72 empty bands) on 16 vCPUs.", "Together these used 2.6 vCPU-hours."]}}